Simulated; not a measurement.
{"formula": "Rb2GdTbTe4", "space_group": "P-3m1", "property": "relaxed structure and formation energy", "method": {"name": "r²SCAN+rVV10", "program": "our DFT code"}, "notes": ["A learned potential took the relaxation's first steps, and DFT finished it. No distortion of lower symmetry was looked for, except any that an order of spins or orbitals brings, so the crystal may be unstable against one.", "The hull is built from a list of measured and predicted phases of these elements, in the same method. Most of those were relaxed by a learned potential and then loosely by DFT, which in a few left the potential's cell as it was.", "A label such as Te1 counts that element's sites, in the structure's order.", "Our list of phases has no other structure of this formula, so none was compared.", "Tb is calculated as trivalent, with its 4f electrons held in the core, so their moment and levels are left out. Its PAW file is pslibrary's, regenerated with an added f projector that was set by agreement with VASP.", "Holding 4f in the core leaves false steps in formation energy from one lanthanide to the next. The energy above the hull mostly cancels these steps. A frozen 4f shell overstates the lanthanides' contraction. In our r²SCAN tests against measured cells, insulators' volumes were typically 2% too large with Pr or Nd and 1 to 2% too small with Dy to Tm, against 0.5% too large with Y, La or Lu.", "The gap in r²SCAN+rVV10 is typically 20 to 30% too narrow, by our tests.", "r²SCAN+rVV10 can choose the wrong magnetic order, or give one to a crystal that really has none."], "values": {"formation_energy_eV_per_atom": -1.642, "energy_above_hull_meV_per_atom": 3, "band_gap_eV": 1.62, "gap_is_direct": true, "least_direct_gap_eV": 1.62, "density_g_per_cm3": 5.58, "volume_Å3_per_atom": 37.14, "magnetic_order_without_the_4f_moments_of_Tb": "antiferromagnetic", "kind_of_order_is_decided_in_this_method": true, "net_moment_without_the_4f_moments_of_Tb_μB_per_formula_unit": 0.0, "dimensions_of_bonding": 3, "is_polar": false, "nearest_neighbours_Å": {"Tb–Te": 3.11, "Gd–Te": 3.12, "Rb–Te": 3.62}, "neighbours": {"Rb": "6 Te at 3.62 Å [RbTe₆ trigonal prism]", "Gd": "6 Te at 3.12 Å [GdTe₆ octahedron]", "Tb": "6 Te at 3.11 Å [TbTe₆ octahedron]", "Te1": "3 Tb at 3.11 Å and 3 Rb at 3.62 Å", "Te2": "3 Gd at 3.12 Å and 3 Rb at 3.62 Å"}, "lowest_mixture_of_other_formulas": [{"formula": "RbGdTe2", "space_group": "R-3m", "share_of_atoms": 0.5, "formation_energy_eV_per_atom": -1.633, "structure_is_by_analogy": true}, {"formula": "RbTbTe2", "space_group": "R-3m", "share_of_atoms": 0.5, "formation_energy_eV_per_atom": -1.657, "structure_is_by_analogy": true}], "energy_above_that_mixture_meV_per_atom": 3}, "structure": {"cell": {"a": 4.502, "c": 16.928}, "sites": [["Rb", "2d", "1/3", "2/3", 0.2507], ["Gd", "1a", 0, 0, 0], ["Tb", "1b", 0, 0, 0.5], ["Te", "2d", "1/3", "2/3", 0.6007], ["Te", "2d", "1/3", "2/3", 0.898]], "relaxed_in": "r²SCAN+rVV10", "before_relaxation": {"source": "a calculated one from the Open Quantum Materials Database", "space_group": "P-3m1", "cell": {"a": 4.539, "c": 17.128}, "sites": [["Rb", "2d", "1/3", "2/3", 0.2502], ["Gd", "1a", 0, 0, 0], ["Tb", "1b", 0, 0, 0.5], ["Te", "2d", "1/3", "2/3", 0.6004], ["Te", "2d", "1/3", "2/3", 0.8988]]}}, "notes_on_the_results": {"notes": ["Through its 6 Te, Gd shares edges with 6 Gd. Through its 6 Te, Tb shares edges with 6 Tb. That count leaves out Rb.", "The formation energy is relative to bcc Rb, ferromagnetic hcp Gd, hcp Tb (taken without spin, though weak 5d moments would lower that metal by about 20 meV per atom in r²SCAN with 4f frozen) and trigonal Te.", "Its gap is called direct or indirect in the zone of the magnetic cell, which is twice as large as the crystal's primitive cell and folds its bands. The calculation leaves out spin–orbit coupling, which may narrow its gap. In our tests on 257 tellurides, it took 0.2 eV off the gap in the median, and up to 0.6.", "A further run with spin–orbit coupling gave no result, since in it the electrons did not reach self-consistency."], "on_the_method": {"known_error": "On compounds with a large volume per atom in our tests, it missed measured formation enthalpies by 0.06 eV per atom and volumes by 1.7% on average. Its competing phases and elements may have used any of our builds. Put on one zero, their energies agreed within 0.13 meV per atom in nine of ten, but about one magnetic run in fifty ended in another state."}}, "run_times": {"relaxation_and_ground_state": ["The learned potential PET-OMat, first guess at the structure, which DFT may not use (8 atoms): 11 s on 4 vCPUs (AMD EPYC).", "Our DFT code, r²SCAN+rVV10 single point, 5 runs (spin-polarised): from 14 s (8 atoms, 36 k-points, light settings) to 28 s (8 atoms, 72 k-points, light settings) on 4 vCPUs (Intel Xeon), summing to 1.8 min.", "Our DFT code, r²SCAN+rVV10 single point, 2 runs (16 atoms, spin-polarised, light settings): 14 s (36 k-points) and 15 s (18 k-points) on 16 vCPUs (Intel Xeon).", "Our DFT code, r²SCAN+rVV10 relaxation, 3 runs (spin-polarised): from 9 s (8 atoms, 192 k-points, 3 steps) to 41 s (16 atoms, 96 k-points, 2 steps) on 16 vCPUs (Intel Xeon), summing to 60 s.", "Our DFT code, r²SCAN+rVV10 single point with band energies, 4 runs (16 atoms, 96 k-points, spin-polarised): from 44 s to 98 s (both of those: bands at 10 k-points) on 16 vCPUs (Intel Xeon), summing to 4.2 min."]}}